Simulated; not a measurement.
{"formula": "Ba2Pt2Al", "space_group": "R-3m", "property": "Bader charges", "method": {"name": "r²SCAN+rVV10, with Bader's analysis of the density", "program": "our DFT code", "known_error": "In our tests on over 100 crystals, our DFT code's and VASP's mean charges of an element differed by 0.01 e in the median, and by about 0.3 e at most, in perchlorates, where our DFT code's match a calculation with all the electrons."}, "notes": ["A Bader charge is not an oxidation state: in a salt it's usually smaller, and in an alloy it also counts how the atoms share the space.", "Our own script averages the atoms' charges, and gives any maximum of the density on a bond between two like atoms of a non-metal or metalloid to those atoms.", "Electrons between the atoms, as in an electride, count as an atom's unless the density has a maximum there.", "The values leave out spin–orbit coupling."], "caution": "The crystal's structure or ground state is in some doubt; see the notes after the results.", "values": {"mean_charges_e": {"Ba": 0.84, "Pt": -1.77, "Al": 1.85}, "mean_basin_volumes_Å3": {"Ba": 45.5, "Pt": 29.6, "Al": 8.3}}, "structure": {"cell": {"a": 4.348, "c": 29.051}, "sites": [["Ba", "6c", 0, 0, 0.4258], ["Pt", "6c", 0, 0, 0.311], ["Al", "3a", 0, 0, 0]], "relaxed_in": "r²SCAN+rVV10", "starting_structure": "a calculated one from the Alexandria database"}, "ground_state": {"method": "r²SCAN+rVV10", "program": "our DFT code", "energy_above_hull_meV_per_atom": 61, "magnetic_order": "ferromagnetic", "kind_of_order_is_decided_in_this_method": false}, "notes_on_the_results": {"notes": ["The remaining notes are on the crystal's structure and ground state.", "Another structure of this formula, one built by analogy with a form of Ca₂Pt₂Al, in space group C2/c, lies 29 meV per atom below the crystal.", "The magnetic order is undecided, since no order with opposed spins was tried. DFT often gives a metal weak moments that the real one lacks, so this one's may not be real."]}, "run_times": {"this_property": ["Our DFT code, r²SCAN+rVV10 single point with Bader charges (5 atoms, 722 k-points, spin-polarised): 28 s on 16 vCPUs (AMD EPYC)."]}}